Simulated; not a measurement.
{"formula": "K3AgF6", "space_group": "P2_1/c", "property": "refractive index and optical absorption", "method": {"name": "r²SCAN by independent particles, moved to HSE06's gap, without excitons, local fields, phonons or spin–orbit coupling", "program": "dft", "known_error": "We have no test on magnets, and in our tests on 54 other crystals with direct gaps over 1.2 eV, it missed the refractive index measured below the gap by 3% on average."}, "notes": ["In a magnet one shift for all transitions is crude, and those within an ion's own shell, which colour many such crystals, are missing.", "The onsets share the error of HSE06's gap. We have no test on such magnets, and in our tests on 44 magnetic insulators of 3d metals HSE06 missed the measured gap by 0.7 eV on average.", "Coordinates of k are in the reciprocal axes of the conventional cell.", "The remaining notes are on the crystal's structure and ground state.", "r²SCAN can choose the wrong magnetic order, or give one to a crystal that really has none."], "caution": "The crystal's structure or ground state is in some doubt; see the notes after the results.", "values": {"refractive_index_at_long_wavelengths": 1.56, "electronic_permittivity": 2.42, "refractive_index_at_589_nm": 1.59, "refractive_index_at_589_nm_by_polarisation": {"at 6° from c": 1.59, "nearly perpendicular to the bc plane": 1.6, "along b": 1.6}, "birefringence_at_long_wavelengths": 0.008, "birefringence_at_589_nm": 0.011, "abbe_number": 18, "onset_of_direct_absorption_at_1_per_μm_eV": 4.07, "onset_above_band_gap_eV": 1.11, "onset_of_direct_absorption_at_10_per_μm_eV": 4.57, "direct_absorption_at_589_nm_per_μm": 0, "efficiency_of_an_ideal_solar_cell_0.5_μm_thick_by_direct_absorption_percent": 0.0}, "structure": {"cell": {"a": 6.149, "b": 6.458, "c": 10.684, "beta": 124.81}, "sites": [["K", "2a", 0, 0, 0], ["K", "4e", 0.2281, 0.0594, 0.7474], ["Ag", "2d", 0.5, 0, 0.5], ["F", "4e", 0.1785, 0.1773, 0.4514], ["F", "4e", 0.2645, 0.7347, 0.4334], ["F", "4e", 0.3879, 0.0495, 0.2786]], "relaxed_in": "r²SCAN", "starting_structure": "a calculated one from the Alexandria database"}, "ground_state": {"method": "r²SCAN", "program": "dft", "energy_above_hull_meV_per_atom": 0, "magnetic_order": "ferromagnetic", "kind_of_order_is_decided_in_this_method": false}, "notes_on_the_results": {"notes": ["Every transition is moved up by 1.59 eV, which makes the least direct gap 4.00 eV, as in HSE06. The band gap in HSE06 is 2.96 eV, and without a phonon or the flip of a spin nothing is absorbed between the two.", "The transition across r²SCAN's least direct gap, at the zone-boundary point k = (0.5, 0.5, −0.5), is forbidden or nearly so: its Kane energy 2|p|²/m is under 0.01 eV. The first transition at that point whose mean Kane energy is 1 eV or more lies 0.64 eV higher.", "The polarisations' onsets lie close together: their spread, from where one reaches 1 per μm to where all do, is 0.02 eV.", "Up to 11 eV, the mean ε₂, smoothed by 0.1 eV, has peaks of 4.9 at 4.8 eV and 7.0 at 5.7 eV.", "Sunlight (AM1.5G) offers 2.1 mA/cm² above the band gap of 2.96 eV, of which a film 500 nm thick on a mirror, with no reflection at its front, absorbs 0.0 by direct transitions. With only the radiative loss of a perfect absorber with that gap, a film's efficiency would be 0.0%.", "The remaining notes are on the crystal's structure and ground state.", "The magnetic order is undecided, since the lowest states are too close to rank with confidence.", "The gap depends on the order: in r²SCAN and on the same k-points, another state, with opposed spins and no net moment, has a gap that is 0.11 eV wider.", "Without a U, the gap in r²SCAN of a compound with moments on an open d shell can be several times too narrow."]}, "run_times": {"this_property": ["HSE06 single point with band energies (20 atoms, 24 k-points, bands at 5 k-points, spin-polarised): 53 s on 16 vCPUs (AMD EPYC).", "r²SCAN single point with independent-particle optics (20 atoms, 108 k-points, 160 bands, k·p interpolation between the k-points, spin-polarised): 32 s on 16 vCPUs (AMD EPYC).", "r²SCAN single point with independent-particle optics (20 atoms, 108 k-points, 1 k-point for the optics, 31 empty bands, spin-polarised): 46 s on 16 vCPUs (Intel Xeon).", "Together these used 35 vCPU-minutes."]}}